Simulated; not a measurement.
{"formula": "KNdTe2", "space_group": "R-3m", "property": "band gap", "method": {"name": "HSE06, without phonons or spin–orbit coupling, but for the values that name the coupling", "program": "our DFT code", "known_error": "In our tests on six semiconductors with 4f electrons in the core, HSE06's gap was narrower than the measured one, mostly an edge of absorption, by 0.35 eV on average and by up to 0.6."}, "notes": ["Real 4f levels can lie within the gap, and absorb light below it.", "Coordinates of k are in the reciprocal axes of the conventional cell.", "The remaining notes are on the crystal's structure and ground state.", "Nd is calculated as trivalent, with its 4f electrons held in the core, so their moment and levels are left out. Its PAW file is pslibrary's, regenerated with an added f projector that was set by agreement with VASP.", "The ground state's values with spin–orbit coupling are our DFT code's without it, plus the changes that VASP finds in r²SCAN, since our DFT code can't add it with our PAW files that hold 4f electrons in the core."], "caution": "The crystal's structure or ground state is in some doubt; see the notes after the results.", "values": {"band_gap_eV": 1.86, "gap_type": "indirect", "valence_top_at": "Γ", "conduction_bottom_at": "zone-boundary point k = (0, 0.5, 1)", "least_direct_gap_eV": 2.69, "least_direct_gap_at": "zone-boundary point k = (0, 0.5, 1)", "band_gap_with_spin_orbit_eV": 1.57, "least_direct_gap_with_spin_orbit_eV": 2.49}, "structure": {"cell": {"a": 4.583, "c": 24.335}, "sites": [["K", "3a", 0, 0, 0], ["Nd", "3b", 0, 0, 0.5], ["Te", "6c", 0, 0, 0.2395]], "relaxed_in": "r²SCAN+rVV10", "starting_structure": "a measured one from the Crystallography Open Database"}, "ground_state": {"method": "r²SCAN+rVV10", "program": "our DFT code", "energy_above_hull_meV_per_atom": 0, "band_gap_eV": 1.5, "band_gap_with_spin_orbit_eV": 1.21, "magnetic_order_without_4f_moments": "none"}, "notes_on_the_results": {"notes": ["The gap with spin–orbit coupling is HSE06's, less the 0.29 eV that the coupling takes from the gap in VASP's r²SCAN on this structure. That is only an estimate, and may be too wide, since VASP's band edges weren't searched for. The least direct gap with it is estimated in the same way. The coupling can't be added in our DFT code, since our PAW files with 4f electrons in the core are only scalar-relativistic.", "The remaining notes are on the crystal's structure and ground state.", "The ground state's band edges weren't searched for again with spin–orbit coupling, so its gap with that may be too wide."]}, "run_times": {"this_property": ["Our DFT code, HSE06 single point with band energies (4 atoms, 64 k-points, bands at 2 k-points): 23 s on 16 vCPUs (AMD EPYC)."]}}